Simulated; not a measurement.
{"property": "formation energy and charge levels of a defect in a 2D semiconductor or insulator", "host": "monolayer phosphorene (black phosphorus)", "formula": "P", "defect": "I on a site of P", "symbol": "I_P", "series": ["Atoms on a site of P, in monolayer phosphorene, with what is put in changing", "Monolayers with I on the site of an atom, with the host changing"], "method": "Plane-wave PAW DFT in our DFT code, on a free-standing monolayer that repeats only in its plane, with no symmetry and no vibrations. r²SCAN+rVV10 made 90 rough relaxations in a cell of 48 sites at one k-point, from different sites, remade bonds, random moves and net spins, and from the lowest neutral shapes among 120 relaxations in the learned potential PET-MAD and in another. r²SCAN+rVV10 relaxed the lowest few at each charge in the main cell of 144 sites at Γ, and HSE06, which has no dispersion here, relaxed the lowest few of those, and each charge's shape at the next. r²SCAN+rVV10 also tried HSE06's lowest. rev-vdW-DF2 relaxed only r²SCAN+rVV10's lowest, or failing that HSE06's. Each of these three functionals has its own lattice, which is held. Forces were brought under 0.025 eV/Å. The charges from −2 to +2 were tried. The screened hybrid is a single point on HSE06's structure. It is r²SCAN with a share of exact exchange that follows the sheet's calculated screening, from 7% at short range to 100% at long range. Spin–orbit coupling is only in the values that name it, which are single points with any moment along the normal. Each listed charge's lowest state in the main cell was tested by our DFT code's search for lower electronic states. A charged cell is corrected to a lone defect by our own form of the dielectric-slab correction (after Komsa and others, Phys. Rev. X 4, 031044), with r²SCAN+rVV10's static polarisabilities and the far atoms' potentials.", "lab_check_and_known_error": "This kind missed its lab check for levels, sites and ionisation energies, and passed it for the type of doping. The levels were measured by tunnelling in Mo and W dichalcogenides on substrates, while these sheets are free, and are themselves uncertain by 0.1 to 0.35 eV. With spin–orbit shifts added, HSE06's one-electron levels missed 21 measured depths by 0.30 eV on average (14% of the gap, against a mark of 10%), mostly by being shallower, and ordered 87% of clearly different pairs rightly. Its charge transition levels missed 12 by 0.29 eV (15%), the screened hybrid's by 0.27 (14%), and both ordered only 55% rightly. HSE06 had the measured type of doping in 24 of 26 cases, and the site, shape or spin in 10 of 14, some of them measured on thicker crystals, and two hosts' ionisation energies missed by 3% on average. Before doubtful measurements were set aside those were 25 of 29, 10 of 15 and, for three hosts, 6%. No formation energy was checked against a measurement. In r²SCAN+rVV10, and mostly in Mo and W dichalcogenides, a cell about twice as large moved formation energies and levels by 0.02 eV on average (under 1% of the mean energy or gap), though a shallow carrier's can move by 0.2. In that functional VASP repeated 49 formation energies to 0.02 eV on average (0.7% of their mean size), and 99 levels to under 0.01 eV (0.3% of the gap). In 59 cases from across this kind, a search with three times the starts found an HSE06 state that was over 0.1 eV lower (4% of a typical gap) at 10 of 195 charges, by up to 0.85 eV, though at none in a Mo or W dichalcogenide.", "definitions": "A defect counts as named while its guests stay near their sites and no other atom leaves its own by most of a bond. Other defects of the same atoms, such as swaps, weren't searched in full. Charge transition levels are thermodynamic, between the lowest shapes and spins found at each charge, and include the weakly screened energy of charging a sheet in vacuum. Of the band gaps, only the screened hybrid's and G₀W₀'s have that energy too, so a level just beyond another method's edge (a negative depth) can be inside a free sheet's gap. The screened hybrid's depths can be a few tenths of an eV too large, as its gap is mostly wider than G₀W₀'s and lacks spin–orbit coupling. A substrate or a dielectric would narrow the gap, and make donors and acceptors shallower. A carrier spreads over the cell if its mean weight on the outer half of the atoms is over 60% of that on all. A charge that is only such a carrier isn't counted, and a method that doesn't hold a charge has no value for its levels. A defect that is positive at mid-gap acts as a donor, and one that is negative as an acceptor, while a neutral one may still be a deep trap. There two charges are given where a level lies within 0.1 eV, and a neutral defect's spread carrier counts as given up. The screening length is 2π times the in-plane polarisability. One-electron levels are Kohn–Sham eigenvalues above that method's valence band, aligned by the far atoms with no charge correction. They're among the ten bands on either side of the last filled one, less those that spread over the cell. Without spin or spin–orbit coupling each holds two electrons. HSE06's solid reservoirs have r²SCAN+rVV10's cells, which are scaled to its own minimum unless they hold layers, chains or molecules. In a limit that is rich in one of the host's elements, the monolayer sets the other's, and no further compound is considered. A method in which the monolayer is unstable against its elements has no such limits. Heights count from the bent sheet, and nearest atoms are in Å from the defect's middle, with z along the normal. Moments are Hirshfeld's. A small v is a vacancy.", "notes": ["In r²SCAN+rVV10 the level to the charge +2 lies well inside the valence band, and isn't listed.", "At the charge +1, r²SCAN+rVV10 didn't hold a further hole at the defect.", "In HSE06 the level to the charge -2 lies well inside the conduction band, and isn't listed."], "host_values": {"lattice_constants_Å": {"HSE06": [3.284, 4.583], "r²SCAN+rVV10": [3.288, 4.587], "rev-vdW-DF2": [3.309, 4.541]}, "bonds_in_HSE06_Å": {"P–P": [2.2, 2.23]}, "band_gap_eV": {"HSE06": 1.6, "screened hybrid": 2.15, "r²SCAN+rVV10": 1.03, "rev-vdW-DF2": 0.78, "r²SCAN+rVV10 with spin–orbit coupling": 1.03, "G₀W₀ from r²SCAN, on HSE06's structure": 2.18}, "valence_band_from_the_vacuum_eV": {"HSE06": -5.46, "screened hybrid": -5.76, "r²SCAN+rVV10": -5.2, "rev-vdW-DF2": -5.16, "r²SCAN+rVV10 with spin–orbit coupling": -5.2}, "static_screening_length_in_r²SCAN+rVV10_Å": 32.4}, "formation_energy_when_neutral_eV": {"caution": "Some of these results are doubtful; see the notes after them.", "from solid I (Cmce) and black P": {"HSE06": 1.37, "r²SCAN+rVV10": 1.41, "rev-vdW-DF2": 1.18}, "with P from the monolayer itself": {"HSE06": 1.38, "r²SCAN+rVV10": 1.51, "rev-vdW-DF2": 1.29}, "notes_on_the_results": {"caution": ["The defect bends or strains the whole cell, so its energies depend on the cell's size, and a substrate would change them."]}}, "charge_with_the_Fermi_level_at_mid_gap": {"HSE06": "0", "screened hybrid": "0", "r²SCAN+rVV10": "0", "rev-vdW-DF2": "0"}, "charges_stable_within_the_gap": {"HSE06": [0], "screened hybrid": [0, -1]}, "charge_transition_levels": [{"transition": "(0/-1)", "from_the_vacuum_eV": {"HSE06": -3.76, "screened hybrid": -3.93, "r²SCAN+rVV10": -4.0, "rev-vdW-DF2": -4.04, "r²SCAN+rVV10 with spin–orbit coupling": -4.0}, "above_the_valence_band_eV": {"HSE06": 1.7, "screened hybrid": 1.83, "r²SCAN+rVV10": 1.2, "rev-vdW-DF2": 1.12, "r²SCAN+rVV10 with spin–orbit coupling": 1.19}, "below_the_conduction_band_eV": {"HSE06": -0.1, "screened hybrid": 0.32, "r²SCAN+rVV10": -0.17, "rev-vdW-DF2": -0.33, "r²SCAN+rVV10 with spin–orbit coupling": -0.16}}], "agreement_of_the_methods": "HSE06, r²SCAN+rVV10 and rev-vdW-DF2 agree on the sign of the formation energy from the elements, and span 0.23 eV, or 16% of the largest. HSE06, screened hybrid, r²SCAN+rVV10 and rev-vdW-DF2 agree on its charge at mid-gap. From the vacuum, the 4 functionals' (0/-1) levels span 0.28 eV, or 18% of HSE06's gap.", "states": [{"charge": 0, "method": "HSE06", "net_spin_μB": 0, "structure": "One P lies 0.70 Å inwards and 0.74 Å sideways from a site of P, with 3 P at 2.21, 2.25 and 2.32 Å. One I lies 2.04 Å outwards and 0.77 Å sideways from a site of P, with 1 P at 2.46 Å. From it, that site's other neighbours are 1 P at 4.66 Å. Those two sites are 2.20 Å apart, in one plane of atoms. The sheet bends by 0.5 Å across the cell.", "Bader_charges_e": ["P -0.01", "I -0.13"], "one_electron_levels_in_the_gap_eV": {"HSE06": [], "r²SCAN+rVV10 with spin–orbit coupling": []}, "nearest_atoms": ["P 0.65 0.10 0.30", "I -1.07 -0.11 3.25", "P 2.58 -0.94 0.60", "P 0.92 1.61 -1.34", "P -0.33 -1.40 -1.17", "P -2.69 1.08 1.83", "P -2.22 1.40 -0.38", "P -2.11 -2.67 -0.77", "P 4.13 0.63 0.80", "P 2.77 -1.78 -1.44", "P -2.13 -3.76 1.19", "P -0.76 2.98 -0.87"], "next_states_found": [{"higher_by_eV": {"HSE06": 0.51}, "net_spin_μB": 0, "structure": "One P lies 0.45 Å inwards and 1.10 Å sideways from a site of P, with 4 P at 2.31 (×2) and 2.49 (×2) Å and 1 I at 2.53 Å. One I lies 2.08 Å outwards and 1.10 Å sideways from a site of P, with 1 P at 2.53 Å. A site of P is empty, and around it P–P is 3.53 Å, against 3.50 Å in the perfect sheet. Those two sites are 2.20 Å apart, in one plane of atoms. The sheet bends by 0.2 Å across the cell."}]}, {"charge": -1, "method": "HSE06", "net_spin_μB": 1, "structure": "One P lies 0.37 Å inwards and 0.99 Å sideways from a site of P, with 3 P at 2.29, 2.35 and 2.43 Å and 1 I at 2.75 Å. One I lies 2.16 Å outwards and 0.13 Å sideways from a site of P, with 1 P at 2.75 Å. A site of P is empty, and around it P–P is 3.68 Å, against 3.50 Å in the perfect sheet. Those two sites are 2.20 Å apart, in one plane of atoms. The sheet bends by 0.2 Å across the cell.", "largest_moments_μB": ["I 0.24", "P 0.16", "P 0.15", "P 0.12"], "Bader_charges_e": ["P +0.20", "I -0.35"], "one_electron_levels_in_the_gap_eV": {"HSE06": ["0.11: up, filled, 97% on P", "0.57: up, filled, 82% on P, 18% on I", "0.28: down, filled, 92% on P, 8% on I", "1.28: down, empty, 82% on P, 18% on I"], "r²SCAN+rVV10 with spin–orbit coupling": ["0.17: filled", "0.45: filled", "0.82: empty"]}, "charge_correction_eV": 0.65, "nearest_atoms": ["P 0.04 0.23 0.57", "I -0.50 -0.63 3.13", "P -0.42 -1.28 -1.08", "P 2.59 -0.71 0.95", "P -2.10 1.17 0.75", "P 0.82 1.71 -1.19", "P -3.71 -0.36 0.94", "P 4.22 0.78 1.03", "P 2.54 3.05 -0.98", "P -2.09 -2.70 -0.93", "P 2.59 3.98 1.06"], "next_states_found": [{"higher_by_eV": {"HSE06": 0.05}, "net_spin_μB": 1, "structure": "One P lies 0.54 Å inwards and 0.70 Å sideways from a site of P, with 3 P at 2.23, 2.27 and 2.33 Å. One I lies 2.15 Å outwards and 0.40 Å sideways from a site of P, with 1 P at 2.92 Å. From it, that site's other neighbours are 1 P at 4.37 Å. Those two sites are 2.20 Å apart, in one plane of atoms. The sheet bends by 0.3 Å across the cell."}, {"higher_by_eV": {"HSE06": 0.28}, "net_spin_μB": 1, "structure": "One I lies 2.00 Å outwards and 0.64 Å sideways from a site of P, with 1 P at 2.47 Å. From it, that site's other neighbours are 2 P at 3.33 and 4.34 Å. Around a taken site of P, P–P has closed from 3.50 to 2.99 Å. The sheet bends by 0.4 Å across the cell."}]}], "lowest_neutral_shapes_of_the_search": [{"method": "r²SCAN+rVV10, roughly, in the small cell", "above_the_lowest_eV": 0.0, "net_spin_μB": 0, "structure": "One P lies 0.74 Å inwards and 0.72 Å sideways from a site of P, with 3 P at 2.20, 2.26 and 2.33 Å. One I lies 1.96 Å outwards and 0.72 Å sideways from a site of P, with 1 P at 2.48 Å. From it, that site's other neighbours are 1 P at 4.55 Å. Those two sites are 2.20 Å apart, in one plane of atoms. The sheet bends by 0.4 Å across the cell."}, {"method": "r²SCAN+rVV10, roughly, in the small cell", "above_the_lowest_eV": 0.48, "net_spin_μB": 0, "structure": "One P lies 0.44 Å inwards and 1.00 Å sideways from a site of P, with 3 P at 2.30, 2.37 and 2.41 Å and 1 I at 2.56 Å. One I lies 2.08 Å outwards and 0.57 Å sideways from a site of P, with 1 P at 2.56 Å. A site of P is empty, and around it P–P is 3.62 Å, against 3.51 Å in the perfect sheet. Those two sites are 2.20 Å apart, in one plane of atoms."}, {"method": "r²SCAN+rVV10, roughly, in the small cell", "above_the_lowest_eV": 1.18, "net_spin_μB": 0, "structure": "One I lies 1.73 Å outwards and 0.66 Å sideways from a site of P, with 1 P at 2.47 Å. From it, that site's other neighbours are 2 P at 3.39 and 3.87 Å. Of the host's atoms, these have drawn together: P–P from 3.51 to 2.25 Å. The sheet bends by 0.2 Å across the cell."}], "run_times": ["r²SCAN+rVV10 single point in our DFT code (48 atoms): 12 s on 4 vCPUs (AMD EPYC).", "r²SCAN+rVV10 rough relaxations of the search, up to eight in turn, in our DFT code, 20 runs (48 atoms): 95 to 1,892 s each on 4 vCPUs (AMD EPYC, Intel Xeon).", "relaxations with a learned potential, and not DFT (48 atoms): 10 s on one shared H100.", "relaxations with the learned potential PET-MAD, and not DFT (48 atoms): 177 s on 16 vCPUs (AMD EPYC).", "r²SCAN+rVV10 single point in our DFT code, 5 runs (144 atoms): 32 to 61 s each on 16 vCPUs (AMD EPYC, Intel Xeon).", "r²SCAN+rVV10 relaxation in our DFT code, 9 runs (144 atoms): 150 to 425 s each on 16 vCPUs (AMD EPYC, Intel Xeon).", "HSE06 single point in our DFT code (144 atoms): 13 s on one H200.", "HSE06 relaxation in our DFT code, 5 runs (144 atoms): 157 to 1,869 s each on 16 vCPUs (AMD EPYC, Intel Xeon).", "HSE06 relaxation in our DFT code, 2 runs (144 atoms): 19 to 30 s each on one H100.", "HSE06 relaxation in our DFT code, 3 runs (144 atoms): 14 to 22 s each on one H200.", "HSE06 search for a lower electronic state in our DFT code, 2 runs (144 atoms): 26 to 27 s each on one H200.", "r²SCAN+rVV10 search for a lower electronic state in our DFT code, 4 runs (144 atoms): 146 to 547 s each on 16 vCPUs (AMD EPYC, Intel Xeon).", "screened hybrid single point in our DFT code (144 atoms): 35 s on one H200.", "screened hybrid single point with a search for a lower electronic state in our DFT code, 2 runs (144 atoms): 37 to 84 s each on one H200.", "rev-vdW-DF2 single point in our DFT code (144 atoms): 20 s on 16 vCPUs (AMD EPYC).", "rev-vdW-DF2 relaxation with a search for a lower electronic state in our DFT code, 3 runs (144 atoms): 210 to 399 s each on 16 vCPUs (Intel Xeon).", "r²SCAN+rVV10 spin–orbit single point in our DFT code (144 atoms): 10 s on one H100.", "r²SCAN+rVV10 spin–orbit single point with a search for a lower electronic state in our DFT code, 2 runs (144 atoms): 10 to 22 s each on one H200.", "HSE06 search for a lower electronic state in our DFT code, 2 runs (144 atoms): 510 to 838 s each on 32 vCPUs (AMD EPYC, Intel Xeon).", "screened hybrid single point with a search for a lower electronic state in our DFT code (144 atoms): 71 s on one H100.", "r²SCAN+rVV10 spin–orbit single point with a search for a lower electronic state in our DFT code (144 atoms): 13 s on one H100."]}